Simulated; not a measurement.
{"formula": "VSe2", "space_group": "P-3m1", "property": "relaxed structure and ground state", "method": {"name": "r²SCAN+rVV10", "program": "dft", "in_general": "The crystal is relaxed with density functional theory in a plane-wave PAW code, using r²SCAN+rVV10, with spin. That is r²SCAN, a meta-GGA functional, with the nonlocal rVV10 term for dispersion forces. DFT starts from a learned potential's guess (PET-MAD or PET-OMat) where that lies near the starting structure, and from the starting structure too where the guess goes far. A few collinear magnetic orders are tried wherever a moment survives, and the relaxation keeps the starting symmetry unless such an order lowers it. All this is at 0 K, for perfectly ordered crystals, without zero-point energy, spin–orbit coupling or a Hubbard U.", "caveats": ["In our tests, without rVV10, r²SCAN made most magnetic metals' net moments too large, a few by over half. A weak moment can be several times too large, and even a large one may not be real.", "The ground state's runs didn't search the filling of the open d or f shell, so a state of lower energy, perhaps with a gap, may have been missed."]}, "notes": ["In our tests, without rVV10, r²SCAN made most magnetic metals' net moments too large, a few by over half. A weak moment can be several times too large, and even a large one may not be real."], "caution": "Some of these results are doubtful; see the notes after them.", "values": {"volume_Å3_per_atom": 20.53, "density_g_per_cm3": 5.63, "formation_energy_eV_per_atom": -0.846, "cohesive_energy_eV_per_atom": 4.29, "band_gap_eV": 0.0, "magnetic_order": "ferromagnetic", "net_spin_moment_μB_per_formula_unit": 1.08, "largest_atomic_spin_moment_μB": 1.23}, "structure": {"cell": {"a": 3.407, "c": 6.127}, "sites": [["V", "1a", 0, 0, 0], ["Se", "2d", "1/3", "2/3", 0.2498]], "relaxed_in": "r²SCAN+rVV10", "starting_structure": "a calculated one from the Materials Project", "before_relaxation": {"space_group": "P-3m1", "cell": {"a": 3.426, "c": 6.35}, "sites": [["V", "1a", 0, 0, 0], ["Se", "2d", "1/3", "2/3", 0.2413]]}}, "notes_on_the_results": {"notes": ["Relaxed VSe₂: space group P-3m1, 3 atoms in the primitive cell, 20.53 Å³ per atom, 5.63 g/cm³", "Neighbours: V has 6 Se at 2.49 Å [VSe₆ octahedron, angles 86 to 94°]. Se has 3 V at 2.49 Å. The shortest V–V distance is 3.41 Å.", "The strongest bonds, judged by their lengths, form layers, and the shortest contact between those is Se–Se at 3.64 Å.", "DFT ends in this structure both from the starting structure and from a learned potential's guess.", "Formation energy: −0.846 eV per atom, from bcc V (space group Im-3m) and trigonal Se (space group P3_121).", "Magnetism: undecided, since the lowest states are too close to rank with confidence. One has opposed spins and no net moment, and the results here are for another, which is ferromagnetic, with a net moment of 1.08 μB per formula unit (μ₀M = 0.204 T). The moments within atomic spheres, whose radii are about 0.4 of each atom's shortest bond and so grow with it, are V 1.23, Se −0.13 μB.", "This is the lowest state found from nine collinear starts. On the structure relaxed from parallel spins, rougher runs with fewer k-points give the states these energies in meV per V, by the share of V–V pairs that are opposed: parallel, 0; none at 3.41 Å, none at 5.90 Å and all at 6.12 Å, +3.7; 2/3 at 3.41 Å, 2/3 at 5.90 Å and none at 6.12 Å, +40; 2/3 at 3.41 Å, 2/3 at 5.90 Å and half at 6.12 Å, +41. With each relaxed and with the full k-points, the best other state lies 3.2 meV per V higher. The list leaves out further states, from +41 up.", "Band gap (r²SCAN+rVV10): none, so it is a metal. The density of states at the Fermi level, averaged over about 0.1 eV, is 0.45 per eV per atom. Its spin polarisation is 83%, in favour of the majority spin."]}, "run_times": {"this_calculation": ["r²SCAN+rVV10 single point, 5 runs: from 5 s (3 atoms, 196 k-points, spin-polarised) to 9 s (6 atoms, 288 k-points, spin-polarised, light settings) on 4 vCPUs, summing to 34 s.", "r²SCAN+rVV10 single point, 6 runs (spin-polarised, light settings): from 6 s (12 atoms, 144 k-points) to 18 s (6 atoms, 288 k-points) on 16 vCPUs, summing to 63 s.", "r²SCAN+rVV10 relaxation, 3 runs (3 atoms, spin-polarised): from 8 s (243 k-points, 6 steps) to 22 s (726 k-points, 3 steps) on 4 vCPUs, summing to 52 s.", "r²SCAN+rVV10 relaxation, 8 runs (spin-polarised): from 13 s (6 atoms, 405 k-points, 7 steps) to 2.4 min (12 atoms, 1,152 k-points, 4 steps) on 16 vCPUs (AMD EPYC), summing to 4.6 min.", "r²SCAN+rVV10 relaxation (3 atoms, 4,608 k-points, spin-polarised, 6 steps): 5 s on one H100 GPU.", "r²SCAN+rVV10 single point with band energies (3 atoms, 4,608 k-points, bands at 401 k-points, spin-polarised): 36 s on 4 vCPUs (Intel Xeon Platinum 8488C).", "Together these used 99 vCPU-minutes and 5 s of an H100."]}}